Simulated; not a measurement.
{"formula": "Na4Hf2Ge3O12", "space_group": "R-3c", "property": "relaxed structure and formation energy", "method": {"name": "r²SCAN", "program": "dft", "known_error": "On oxides and halides in our tests, it missed measured formation enthalpies by 0.07 eV per atom and volumes by 1% on average. Its competing phases and elements may have used any of our builds. Put on one zero, their energies agreed within 0.13 meV per atom in nine of ten, but about one magnetic run in fifty ended in another state."}, "notes": ["A learned potential took the relaxation's first steps, and DFT finished it. No distortion of lower symmetry was looked for, except any that an order of spins or orbitals brings, so the crystal may be unstable against one.", "The values with spin–orbit coupling rest on a further run, with no atom moved. All the others leave it out.", "The hull is built from a list of measured and predicted phases of these elements, in the same method. Most of those were relaxed by a learned potential and then loosely by DFT, which in a few left the potential's cell as it was.", "In our tests the cohesive energies of 22 transition metals missed by 0.4 eV per atom on average, and a compound carries its elements' errors in proportion.", "A label such as Na1 counts that element's sites, in the structure's order.", "The formation energy is relative to bcc Na, hcp Hf, diamond Ge and O₂ molecules.", "Our list of phases has no other structure of this formula, so none was compared.", "The gap in r²SCAN is typically 20 to 30% too narrow, by our tests."], "values": {"formation_energy_eV_per_atom": -2.464, "energy_above_hull_meV_per_atom": 9, "cohesive_energy_eV_per_atom": 5.45, "band_gap_eV": 4.44, "gap_is_direct": true, "least_direct_gap_eV": 4.44, "density_g_per_cm3": 4.96, "volume_Å3_per_atom": 13.68, "magnetic_order": "none", "formation_energy_with_spin_orbit_eV_per_atom": -2.463, "band_gap_with_spin_orbit_eV": 4.44, "least_direct_gap_with_spin_orbit_eV": 4.44, "dimensions_of_bonding": 3, "is_polar": false, "nearest_neighbours_Å": {"Ge–O": 1.74, "Hf–O": 2.02, "Na–O": 2.42}, "neighbours": {"Na1": "6 O at 2.42 Å", "Na2": "6 O (2 at 2.52, 2 at 2.58 and 2 at 2.61 Å)", "Hf": "6 O (3 at 2.02 and 3 at 2.12 Å) [HfO₆ octahedron, angles 82 to 100°]", "Ge": "4 O (2 at 1.74 and 2 at 1.75 Å) [GeO₄ tetrahedron, angles 104 to 115°]", "O1": "1 Ge at 1.75 Å, 1 Hf at 2.12 Å (Ge–O–Hf 138°) and 3 Na (1 at 2.42, 1 at 2.52 and 1 at 2.61 Å)", "O2": "1 Ge at 1.74 Å, 1 Hf at 2.02 Å (Ge–O–Hf 152°) and 1 Na at 2.58 Å"}, "shortest_distances_of_other_pairs_Å": {"Na–Ge": 3.09, "Na–Hf": 3.2, "Na–Na": 3.49, "Hf–Ge": 3.61}, "lowest_mixture_of_other_formulas": [{"formula": "Na2HfGe2O7", "space_group": "P-1", "share_of_atoms": 0.571, "formation_energy_eV_per_atom": -2.403, "structure_is_by_analogy": true}, {"formula": "Na2GeO3", "space_group": "Cmc2_1", "share_of_atoms": 0.286, "formation_energy_eV_per_atom": -1.948, "structure_is_from": "the Materials Project"}, {"formula": "HfO2", "space_group": "P2_1/c", "share_of_atoms": 0.143, "formation_energy_eV_per_atom": -3.802, "structure_is_from": "the Materials Project"}], "energy_above_that_mixture_meV_per_atom": 9}, "measured": ["Measured at an unlisted temperature: a = 9.202 Å and c = 22.407 Å (Kristallografiya 34, 839, 1989; COD 1540149). The relaxed volume is 4.9% larger. In the measured cell, the relaxed fractional coordinates put every atom within 0.12 Å of its measured place.", "Measured: volume 13.04 Å³/atom (diffraction)."], "structure": {"cell": {"a": 9.455, "c": 22.271}, "sites": [["Na", "6b", 0, 0, 0], ["Na", "18e", 0.3788, 0, 0.25], ["Hf", "12c", 0, 0, 0.1435], ["Ge", "18e", 0.7054, 0, 0.25], ["O", "36f", 0.019, 0.1784, 0.4188], ["O", "36f", 0.0162, 0.1965, 0.6863]], "relaxed_in": "r²SCAN", "before_relaxation": {"source": "a measured one from the Crystallography Open Database", "space_group": "R-3c", "cell": {"a": 9.202, "c": 22.407}, "sites": [["Na", "6b", 0, 0, 0], ["Na", "18e", 0.3665, 0, 0.25], ["Hf", "12c", 0, 0, 0.1448], ["Ge", "18e", 0.706, 0, 0.25], ["O", "36f", 0.0223, 0.1809, 0.4167], ["O", "36f", 0.0248, 0.1999, 0.688]]}}, "notes_on_the_results": {"notes": ["Through its 6 O, Na1 shares faces with 2 Hf, edges with 6 Na, and corners with 6 Ge. Through its 6 O, Na2 shares faces with 2 Hf, edges with 2 Na and 1 Ge, and corners with 4 Na (Na–O–Na 174°) and 4 Ge. Through its 6 O, Hf shares faces with 4 Na, and corners with 6 Ge. Through its 4 O, Ge shares an edge with 1 Na, and corners with 6 Na and 4 Hf.", "The relaxed crystal is itself among the listed phases, one from the Materials Project, and the Materials Project or the COD lists a sample in its space group.", "No moments survive from a start with parallel spins.", "The band gap is direct, at Γ."]}, "run_times": {"relaxation_and_ground_state": ["The learned potential PET-MAD, first guess at the structure, which DFT may not use (42 atoms): 10 s on 4 vCPUs (Intel Xeon).", "r²SCAN single point, 2 runs (42 atoms, 16 k-points): 16 s and 21 s (spin-polarised) on 4 vCPUs (AMD EPYC).", "r²SCAN single point (42 atoms, 4×4×4 k-mesh): 13 s on 16 vCPUs (AMD EPYC).", "r²SCAN relaxation (42 atoms, 16 k-points, 5 steps): 10 s on 16 vCPUs (AMD EPYC).", "r²SCAN single point with band energies (42 atoms, 16 k-points, bands at 30 k-points): 17 s on 16 vCPUs (AMD EPYC).", "r²SCAN single point with band energies (42 atoms, 16 k-points, bands at 3 k-points): 16 s on 4 vCPUs (AMD EPYC).", "r²SCAN+SOC single point with band energies (42 atoms, 16 k-points, bands at 10 k-points): 29 s on 16 vCPUs (AMD EPYC).", "Together these used 23 vCPU-minutes."]}}